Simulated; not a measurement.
{"material": "PdSn₄ on β-Ga₂O₃(100)", "family": "contacts to zinc oxide and gallium oxide", "design": {"semiconductor": "beta-Ga2O3", "face": "(100)", "contact": "PdSn4"}, "name": "PdSn₄ on β-Ga₂O₃(100)", "semiconductor": "beta-Ga2O3", "semiconductor_face": "(100)", "contact": "PdSn4", "contact_structure": "relaxed from COD 1536196", "contact_space_group": "Ccce", "spin": "none, so any magnetic order is left out", "terminating_element": null, "segregated_element": null, "method": "Periodic cells of alternating semiconductor and contact, each with two interfaces and its own orientation of the contact, which takes the strain. The learned potential PET-MAD chose each cell's endings and arrangement. The DFT code then relaxed all but the semiconductor's middle in r²SCAN (PAW, 480 eV). A barrier joins r²SCAN's Fermi level to the bulk's HSE06 band edges through the electrostatic potential in that middle. It and the interface energy are means of the cell's two interfaces. The interface energy is against the bulk semiconductor and the strained contact, whose strain energy is the learned potential's, at the chemical potentials given, which are in the middle of any range that is left free, and against the pure element for any added atoms. That with no reservoir has each cell at the potentials that favour it least, of those that the two crystals allow. A relaxation has settled once its forces are under 0.12 eV/Å and the next step promises under 0.03 eV, or once they are under 0.35 eV/Å and two steps have gained under 0.03 eV.", "check_against_measurements": {"summary": "This method failed its comparison with measurements on such contacts. Against published electron barriers of 28 contacts on ZnO and β-Ga₂O₃, it was 0.57 eV off (root mean square), and 0.28 eV too low on average. The difference between two contacts was 0.75 eV off, which is worse than the 0.25 eV of predicting none, as it makes barriers vary with the metal far more than measured ones do. Compounds and interface energies are unchecked. That comparison came before the search was made to favour stoichiometric faces, and a rerun of most of its cases was still worse than predicting none. The calculated gaps of ZnO and β-Ga₂O₃ are only 2.50 and 4.19 eV, against a measured 3.35 (as quoted in Allen's thesis, University of Canterbury, 2008) and 4.88 (as quoted by Mock et al., Physical Review B 96, 245205, 2017), so hole barriers are probably too low. So these values are this method's, and aren't known to be a real contact's.", "properties": {}}, "notes": ["with one cell, the barrier is that of the arrangement found, and another search could give a different one", "every interface is clean and at 0 K; the search lets the outer 3 to 4 Å of each crystal mix, which for a reactive metal can take up most or all of the contact, as that may be only 11 Å thick", "the search is short and can miss the lowest arrangement, and the barriers have no image lowering or band bending", "the k-mesh is shifted to leave out the zone's centre, so states at a band's very edge aren't sampled; a negative barrier means that the Fermi level lies in the band, and its size is rough", "in choosing the cells, any more or less O than a stoichiometric face has was priced at whichever end of the semiconductor's range of chemical potentials favours it least"], "caution": "Some of these results are doubtful; see the notes after them.", "electron_barrier_eV": 0.84, "hole_barrier_eV": 3.35, "hse06_band_gap_eV": 4.19, "interface_energy_J_per_m2": 1.15, "interface_energy_with_no_reservoir_J_per_m2": 1.22, "values_are": "means over the cells", "cells_without_a_result": 0, "barrier_standard_error_eV": 0.27, "barrier_standard_error_is": "from the 0.27 eV by which such a contact's cells usually scatter", "chemical_potentials_against_the_elements_eV": {"Ga": -2.61, "O": -1.74, "Pd": -0.63, "Sn": -0.16}, "cells": [{"contact_face": "(001)", "contact_strains_percent": [0.5, -6.4], "area_angstrom2": 35.3, "formula": "Ga32O48Pd5Sn22", "electron_barrier_eV": 0.84, "hole_barrier_eV": 3.35, "interface_energy_J_per_m2": 1.15, "k_mesh": [6, 6, 1], "largest_force_eV_per_angstrom": 0.091, "relaxation_settled": true, "thickest_mixed_layer_angstrom": 0.0, "contact_atoms": 27, "contact_atoms_over_3.6_angstrom_from_the_semiconductors": 25, "structure_from_the_learned_potential": {"lattice_angstrom": [[-6.077, 0.0, 0.0], [-3.038, -5.808, 0.0], [-0.542, -1.476, 45.023]], "species": ["Pd", "Sn", "Sn", "Sn", "O", "O", "O", "O", "Ga", "Ga", "Ga", "Ga", "O", "O", "O", "O", "Ga", "Ga", "Ga", "Ga", "O", "O", "O", "O", "O", "O", "O", "O", "Ga", "Ga", "Ga", "Ga", "O", "O", "O", "O", "Ga", "Ga", "Ga", "Ga", "O", "O", "O", "O", "O", "O", "O", "O", "Ga", "Ga", "Ga", "Ga", "O", "O", "O", "O", "Ga", "Ga", "Ga", "Ga", "O", "O", "O", "O", "O", "O", "O", "O", "Ga", "Ga", "Ga", "Ga", "O", "O", "O", "O", "Ga", "Ga", "Ga", "Ga", "O", "O", "O", "O", "Sn", "Sn", "Sn", "Pd", "Sn", "Sn", "Sn", "Sn", "Pd", "Sn", "Sn", "Sn", "Sn", "Pd", "Sn", "Sn", "Sn", "Sn", "Pd", "Sn", "Sn", "Sn", "Sn"], "cartesian_positions_angstrom": [[-5.081, -1.133, -16.109], [-3.888, -5.3, -14.916], [-3.26, -2.497, -14.751], [-6.532, -2.146, -13.84], [-7.602, -4.123, -11.0], [-4.55, -4.126, -11.007], [-4.556, -1.602, -10.987], [-1.521, -1.596, -10.986], [-6.072, -2.88, -10.714], [-3.042, -2.868, -10.708], [-7.595, -5.763, -10.084], [-4.557, -5.758, -10.079], [-3.037, -5.749, -9.036], [-6.077, -5.745, -9.036], [-6.076, -2.894, -8.828], [-3.039, -2.892, -8.825], [-1.518, -2.859, -7.794], [-4.558, -2.858, -7.792], [-6.077, -0.04, -7.061], [-3.039, -0.04, -7.06], [-4.558, -1.238, -6.967], [-1.519, -1.239, -6.97], [-7.596, -4.463, -6.878], [-4.558, -4.462, -6.878], [-3.038, -5.65, -5.055], [-6.076, -5.651, -5.055], [-3.038, -3.038, -4.931], [-6.076, -3.038, -4.931], [-7.596, -4.247, -4.864], [-4.557, -4.247, -4.864], [-6.076, -1.428, -4.054], [-3.038, -1.428, -4.054], [-4.557, -1.385, -3.02], [-1.519, -1.385, -3.02], [-7.596, -4.382, -2.931], [-4.557, -4.382, -2.931], [-6.076, -4.339, -1.897], [-3.038, -4.339, -1.897], [-4.557, -1.52, -1.087], [-1.519, -1.52, -1.087], [-3.038, -2.729, -1.02], [-6.076, -2.729, -1.02], [-3.038, -0.118, -0.913], [-6.076, -0.118, -0.913], [-4.557, -1.303, 0.913], [-1.519, -1.303, 0.913], [-7.596, -4.5, 1.02], [-4.557, -4.5, 1.02], [-6.076, -5.709, 1.087], [-3.038, -5.709, 1.087], [-4.557, -2.89, 1.897], [-1.519, -2.89, 1.897], [-3.038, -2.847, 2.931], [-6.076, -2.847, 2.931], [-3.038, -0.036, 3.02], [-6.076, -0.036, 3.02], [-4.557, -5.802, 4.054], [-7.596, -5.802, 4.054], [-3.038, -2.982, 4.864], [-6.076, -2.982, 4.864], [-7.596, -4.192, 4.931], [-4.557, -4.192, 4.931], [-1.52, -1.58, 5.057], [-4.558, -1.578, 5.057], [-6.078, -2.765, 6.879], [-3.038, -2.766, 6.879], [-6.078, -0.182, 6.976], [-3.041, -0.181, 6.977], [-4.56, -1.38, 7.061], [-1.522, -1.379, 7.061], [-3.038, -4.367, 7.796], [-6.076, -4.366, 7.795], [-7.596, -4.332, 8.829], [-4.558, -4.336, 8.829], [-4.561, -1.488, 9.037], [-1.521, -1.483, 9.039], [-3.041, -1.465, 10.082], [-6.078, -1.469, 10.087], [-7.594, -4.366, 10.712], [-4.565, -4.378, 10.713], [-6.083, -5.63, 10.984], [-3.033, -5.625, 10.978], [-3.041, -3.099, 11.017], [-6.082, -3.106, 11.013], [-4.085, -3.613, 13.841], [-7.36, -3.973, 14.764], [-3.698, -0.969, 14.94], [-5.537, -2.618, 16.127], [-1.526, -1.117, 16.931], [-3.498, -4.188, 16.985], [-6.644, -4.134, 18.068], [-4.493, -1.111, 18.092], [-2.533, -2.624, 19.212], [-0.542, -1.13, 20.339], [-4.53, -4.115, 20.37], [-3.572, -1.123, 21.38], [-7.579, -4.128, 21.376], [-5.578, -2.619, 22.517], [-1.51, -1.126, 23.653], [-3.583, -4.129, 23.665], [-6.629, -4.112, 24.668], [-4.54, -1.129, 24.7], [-2.548, -2.623, 25.827], [-0.591, -1.107, 26.947], [-4.514, -4.129, 26.973], [-3.555, -1.11, 28.102], [-7.66, -4.182, 28.05]]}, "structure_relaxed_in_r2scan": {"lattice_angstrom": [[-6.077, 0.0, 0.0], [-3.038, -5.808, 0.0], [-0.63, -1.514, 44.977]], "species": ["Pd", "Sn", "Sn", "Sn", "O", "O", "O", "O", "Ga", "Ga", "Ga", "Ga", "O", "O", "O", "O", "Ga", "Ga", "Ga", "Ga", "O", "O", "O", "O", "O", "O", "O", "O", "Ga", "Ga", "Ga", "Ga", "O", "O", "O", "O", "Ga", "Ga", "Ga", "Ga", "O", "O", "O", "O", "O", "O", "O", "O", "Ga", "Ga", "Ga", "Ga", "O", "O", "O", "O", "Ga", "Ga", "Ga", "Ga", "O", "O", "O", "O", "O", "O", "O", "O", "Ga", "Ga", "Ga", "Ga", "O", "O", "O", "O", "Ga", "Ga", "Ga", "Ga", "O", "O", "O", "O", "Sn", "Sn", "Sn", "Pd", "Sn", "Sn", "Sn", "Sn", "Pd", "Sn", "Sn", "Sn", "Sn", "Pd", "Sn", "Sn", "Sn", "Sn", "Pd", "Sn", "Sn", "Sn", "Sn"], "cartesian_positions_angstrom": [[-5.04, -1.104, -15.99], [-3.913, -5.304, -14.761], [-3.191, -2.494, -14.658], [-6.481, -2.194, -13.823], [-7.614, -4.131, -10.967], [-4.552, -4.133, -10.974], [-4.552, -1.605, -10.949], [-1.538, -1.602, -10.935], [-6.079, -2.882, -10.755], [-3.046, -2.874, -10.703], [-7.601, -5.767, -10.074], [-4.564, -5.762, -10.068], [-3.043, -5.752, -9.012], [-6.084, -5.747, -9.011], [-6.078, -2.895, -8.839], [-3.043, -2.896, -8.81], [-1.514, -2.862, -7.808], [-4.568, -2.861, -7.803], [-6.078, -0.043, -7.06], [-3.04, -0.048, -7.06], [-4.562, -1.246, -6.952], [-1.519, -1.246, -6.955], [-7.594, -4.463, -6.864], [-4.561, -4.464, -6.863], [-3.039, -5.644, -5.038], [-6.077, -5.646, -5.038], [-3.038, -3.038, -4.931], [-6.076, -3.038, -4.931], [-7.596, -4.247, -4.864], [-4.557, -4.247, -4.864], [-6.076, -1.428, -4.054], [-3.038, -1.428, -4.054], [-4.557, -1.385, -3.02], [-1.519, -1.385, -3.02], [-7.596, -4.382, -2.931], [-4.557, -4.382, -2.931], [-6.076, -4.339, -1.897], [-3.038, -4.339, -1.897], [-4.557, -1.52, -1.087], [-1.519, -1.52, -1.087], [-3.038, -2.729, -1.02], [-6.076, -2.729, -1.02], [-3.038, -0.118, -0.913], [-6.076, -0.118, -0.913], [-4.557, -1.303, 0.913], [-1.519, -1.303, 0.913], [-7.596, -4.5, 1.02], [-4.557, -4.5, 1.02], [-6.076, -5.709, 1.087], [-3.038, -5.709, 1.087], [-4.557, -2.89, 1.897], [-1.519, -2.89, 1.897], [-3.038, -2.847, 2.931], [-6.076, -2.847, 2.931], [-3.038, -0.036, 3.02], [-6.076, -0.036, 3.02], [-4.557, -5.802, 4.054], [-7.596, -5.802, 4.054], [-3.038, -2.982, 4.864], [-6.076, -2.982, 4.864], [-7.596, -4.192, 4.931], [-4.557, -4.192, 4.931], [-1.517, -1.585, 5.037], [-4.555, -1.584, 5.037], [-6.071, -2.764, 6.864], [-3.038, -2.764, 6.865], [-6.074, -0.172, 6.951], [-3.032, -0.174, 6.952], [-4.554, -1.371, 7.059], [-1.515, -1.375, 7.059], [-3.04, -4.367, 7.807], [-6.064, -4.366, 7.803], [-7.589, -4.332, 8.812], [-4.554, -4.334, 8.838], [-4.552, -1.472, 9.012], [-1.51, -1.468, 9.012], [-3.031, -1.451, 10.067], [-6.069, -1.457, 10.076], [-7.587, -4.356, 10.705], [-4.553, -4.364, 10.752], [-6.079, -5.62, 10.955], [-3.021, -5.618, 10.949], [-3.018, -3.091, 10.953], [-6.078, -3.094, 10.971], [-4.142, -3.588, 13.856], [-7.363, -3.954, 14.663], [-3.7, -0.936, 14.885], [-5.535, -2.64, 16.099], [-1.534, -1.153, 16.906], [-3.47, -4.19, 16.949], [-6.624, -4.155, 18.034], [-4.508, -1.161, 18.08], [-2.526, -2.657, 19.189], [-0.516, -1.161, 20.356], [-4.554, -4.138, 20.386], [-3.542, -1.139, 21.319], [-7.612, -4.149, 21.334], [-5.578, -2.64, 22.495], [-1.564, -1.162, 23.657], [-3.583, -4.145, 23.672], [-6.633, -4.107, 24.645], [-4.601, -1.154, 24.711], [-2.581, -2.635, 25.841], [-0.607, -1.126, 26.992], [-4.574, -4.13, 27.01], [-3.59, -1.133, 28.096], [-7.696, -4.164, 28.022]]}}], "notes_on_the_results": {"notes": ["the search could add or remove atoms at the chemical potentials given, as if from a reservoir, and the interface energy includes what that gained; had the two crystals been their only source, with pure elements left over, the same cells would give 1.22 J/m², or less if those elements reacted in turn", "the valence edge is the highest level on the k-mesh, without spin–orbit coupling, so the gap and the hole barrier may be a little over this method's converged values"]}, "run_times": ["structure search with the learned potential PET-MAD (107 atoms): 544 s on 16 vCPUs (AMD EPYC).", "r²SCAN relaxation (107 atoms): 230 s on 16 vCPUs (AMD EPYC).", "r²SCAN single point (107 atoms): 509 s on 16 vCPUs (AMD EPYC)."]}